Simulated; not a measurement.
{"formula": "C8H14N2O9", "space_group": "P2_1", "property": "band gap", "method": {"name": "HSE06, without phonons or spin–orbit coupling, but for the values that name the coupling", "program": "dft", "known_error": "In our tests on crystals of molecules or rare-gas atoms, HSE06's gap was 2 to 4.6 eV narrower than our G₀W₀'s and 3.8 narrower than one measured band gap, though 0.3 above one edge of absorption."}, "notes": ["HSE06's band edges were sought on its k-mesh, at points where the ground state's bands lie at or near their edges, and where its own levels pointed to a narrower gap. So a place that symmetry doesn't fix is usually taken from those bands, and is only rough.", "Coordinates of k are in the reciprocal axes of the conventional cell."], "structure": {"cell": {"a": 5.026, "b": 9.253, "c": 11.549, "beta": 93.79}, "sites": [["C", "2a", 0.0099, -0.0054, 0.1934], ["C", "2a", 0.0429, 0.9592, 0.6903], ["C", "2a", 0.0724, 0.5, 0.0191], ["C", "2a", 0.1065, 0.3681, 0.5146], ["C", "2a", 0.1245, 0.8952, 0.5764], ["C", "2a", 0.1463, 0.9865, 0.0772], ["C", "2a", 0.2223, 0.0177, 0.2912], ["C", "2a", 0.2888, 0.992, 0.7677], ["H", "2a", 0.0711, 0.5569, 0.3298], ["H", "2a", 0.0778, 0.3815, 0.2651], ["H", "2a", 0.0897, 0.391, 0.7929], ["H", "2a", 0.214, 0.7037, 0.6696], ["H", "2a", 0.2271, 0.6892, 0.5264], ["H", "2a", 0.2427, 0.8811, 0.0713], ["H", "2a", 0.2577, 0.9707, 0.5358], ["H", "2a", 0.2518, 0.1816, 0.0355], ["H", "2a", 0.3296, 0.598, 0.8519], ["H", "2a", 0.3962, 0.4061, 0.0865], ["H", "2a", 0.3249, 0.1916, 0.6979], ["H", "2a", 0.4747, 0.7682, 0.6044], ["H", "2a", 0.4232, 0.6403, 0.1949], ["H", "2a", 0.471, 0.4338, 0.6261], ["O", "2a", 0.0959, 0.6077, 0.0801], ["O", "2a", 0.0842, 0.2647, 0.5819], ["O", "2a", 0.1652, 0.613, 0.8031], ["O", "2a", 0.2356, 0.3898, 0.0238], ["O", "2a", 0.2224, 0.1239, 0.3543], ["O", "2a", 0.2971, 0.4583, 0.5177], ["O", "2a", 0.3394, 0.0954, 0.0683], ["O", "2a", 0.4006, 0.9146, 0.3007], ["O", "2a", 0.3776, 0.8955, 0.8357], ["N", "2a", 0.2722, 0.7569, 0.5958], ["N", "2a", 0.4065, 0.1183, 0.7559]], "relaxed_in": "r²SCAN+rVV10", "starting_structure": "a measured one from the Crystallography Open Database"}, "values": {"band_gap_eV": 6.13, "gap_type": "indirect", "valence_top_at": "Γ", "conduction_bottom_at": "near k = (0.42, 0, 0.18)", "least_direct_gap_eV": 6.26, "least_direct_gap_at": "near k = (0.29, 0, −0.5)", "band_gap_with_spin_orbit_eV": 6.13}, "ground_state": {"method": "r²SCAN+rVV10", "program": "dft", "energy_above_hull_meV_per_atom": 132, "band_gap_eV": 4.81, "magnetic_order": "none"}, "notes_on_the_results": {"notes": ["Spin–orbit coupling doesn't change the gap in r²SCAN on this structure, and so is taken not to change HSE06's.", "The remaining notes are on the crystal's structure and ground state.", "Its volume ends 8% smaller than in the measured structure from which it began. The calculation leaves out thermal and zero-point expansion."]}, "run_times": {"this_property": ["HSE06 single point with band energies (66 atoms, 12 k-points, bands at 8 k-points): 62 s on 16 vCPUs (Intel Xeon).", "r²SCAN single point, 2 runs (66 atoms): 8 s (20 k-points) and 37 s (72 k-points) on 16 vCPUs.", "r²SCAN single point with band energies, 2 runs (66 atoms, 20 k-points): 14 s (bands at 25 k-points) and 24 s (bands at 55 k-points) on 16 vCPUs (AMD EPYC).", "r²SCAN+SOC single point with band energies (66 atoms, 20 k-points, with a search for the band edges over many further k-points): 3.8 min on 16 vCPUs (Intel Xeon).", "Together these used 99 vCPU-minutes.", "Of these, the runs added for a study of the band edges with spin–orbit coupling (methods run: r²SCAN, r²SCAN+SOC) used 83 vCPU-minutes.", "A calculation may also rest on runs that weren't added for it."]}}